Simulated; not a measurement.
{"formula": "Ca3Ag4Ga4", "space_group": "Immm", "property": "relaxed structure and formation energy", "method": {"name": "r²SCAN", "program": "dft", "known_error": "On alloys and other crystals with few anions or none in our tests, it missed measured formation enthalpies by 0.05 eV per atom and volumes by 1.5% on average. Its competing phases and elements may have used any of our builds. Put on one zero, their energies agreed within 0.13 meV per atom in nine of ten, but about one magnetic run in fifty ended in another state."}, "notes": ["A learned potential took the relaxation's first steps, and DFT finished it. No distortion of lower symmetry was looked for, except any that an order of spins or orbitals brings, so the crystal may be unstable against one.", "The hull is built from a list of measured and predicted phases of these elements, in the same method. Most of those were relaxed by a learned potential and then loosely by DFT, which in a few left the potential's cell as it was.", "In our tests the cohesive energies of 22 transition metals missed by 0.4 eV per atom on average, and a compound carries its elements' errors in proportion.", "The states at the Fermi level are averaged over about 0.1 eV.", "A label such as Ca1 counts that element's sites, in the structure's order.", "The formation energy is relative to fcc Ca, fcc Ag and α-Ga.", "Our list of phases has no other structure of this formula, so none was compared."], "structure": {"cell": {"a": 3.804, "b": 4.563, "c": 27.169}, "sites": [["Ca", "2a", 0, 0, 0], ["Ca", "4j", 0.5, 0, 0.3563], ["Ag", "4i", 0, 0, 0.258], ["Ag", "4j", 0.5, 0, 0.0941], ["Ga", "4i", 0, 0, 0.4532], ["Ga", "4j", 0.5, 0, 0.1898]], "relaxed_in": "r²SCAN", "before_relaxation": {"source": "a calculated one from the Alexandria database", "space_group": "C2/m", "cell": {"a": 28.168, "b": 3.729, "c": 4.623, "beta": 98.95}, "sites": [["Ca", "2a", 0, 0, 0], ["Ca", "4i", 0.1426, 0, 0.6415], ["Ag", "4i", 0.2598, 0, 0.2615], ["Ag", "4i", 0.4061, 0, 0.9081], ["Ga", "4i", 0.3112, 0, 0.8122], ["Ga", "4i", 0.4535, 0, 0.454]]}}, "values": {"formation_energy_eV_per_atom": -0.364, "energy_above_hull_meV_per_atom": 53, "cohesive_energy_eV_per_atom": 3.01, "band_gap_eV": 0.0, "states_at_fermi_level_per_eV_per_atom": 0.44, "unenhanced_sommerfeld_coefficient_mJ_per_K2_per_mol_of_atoms": 1.04, "density_g_per_cm3": 5.85, "volume_Å3_per_atom": 21.43, "magnetic_order": "none", "dimensions_of_bonding": 3, "is_polar": false, "nearest_neighbours_Å": {"Ga–Ga": 2.54, "Ag–Ga": 2.6, "Ca–Ag": 3.19, "Ca–Ga": 3.22}, "neighbours": {"Ca1": "4 Ag at 3.19 Å, 8 Ga at 3.23 Å and 2 Ca at 3.80 Å", "Ca2": "6 Ga (4 at 3.22 and 2 at 3.25 Å), 6 Ag (4 at 3.26 and 2 at 3.28 Å) and 2 Ca at 3.80 Å", "Ag1": "4 Ga (2 at 2.66 and 2 at 2.69 Å), 4 Ag at 3.00 Å and 2 Ca at 3.28 Å", "Ag2": "3 Ga (1 at 2.60 and 2 at 2.62 Å) and 6 Ca (2 at 3.19 and 4 at 3.26 Å)", "Ga1": "1 Ga at 2.54 Å, 2 Ag at 2.62 Å and 6 Ca (4 at 3.23 and 2 at 3.25 Å)", "Ga2": "5 Ag (1 at 2.60, 2 at 2.66 and 2 at 2.69 Å) and 4 Ca at 3.22 Å"}, "lowest_mixture_of_other_formulas": [{"formula": "CaGa2", "space_group": "P6_3/mmc", "share_of_atoms": 0.545, "formation_energy_eV_per_atom": -0.601, "structure_is_from": "the Materials Project"}, {"formula": "Ca2Ag7", "space_group": "Cmcm", "share_of_atoms": 0.409, "formation_energy_eV_per_atom": -0.218, "structure_is_from": "the Materials Project"}, {"formula": "Ag", "share_of_atoms": 0.045}], "energy_above_that_mixture_meV_per_atom": 53}, "notes_on_the_results": {"notes": ["The crystal's relaxation began in space group C2/m with 11 atoms in the primitive cell, and ended within 0.03 Å of the higher symmetry of space group Immm.", "No lower state came from starting with parallel or opposed spins."]}, "run_times": {"relaxation_and_ground_state": ["The learned potential PET-MAD, first guess at the structure, which DFT may not use (11 atoms): 14 s on 4 vCPUs (AMD EPYC).", "r²SCAN single point, 2 runs (11 atoms): 9 s (144 k-points, light settings) and 32 s (49 k-points, spin-polarised) on 4 vCPUs.", "r²SCAN single point, 8 runs (spin-polarised, light settings): from 8 s (11 atoms, 144 k-points) to 70 s (22 atoms, 72 k-points) on 16 vCPUs, summing to 3.0 min.", "r²SCAN relaxation, 2 runs (11 atoms): 34 s (160 k-points, 10 steps) and 36 s (392 k-points, 5 steps) on 16 vCPUs (Intel Xeon).", "r²SCAN single point with band energies (11 atoms, 196 k-points, bands at 264 k-points): 13 s on 16 vCPUs (AMD EPYC).", "Together these used 74 vCPU-minutes."]}}